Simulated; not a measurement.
{"subject": "Segregation of H as an interstitial to the Σ5 (310)[001] symmetric tilt boundary of CoSi2 (fluorite)", "series": ["Guests as interstitials at the Σ5 (310)[001] symmetric tilt boundary of CoSi2 (fluorite), in which the guest changes", "H as an interstitial at the grain boundaries of CoSi2 (fluorite), in which the boundary changes"], "method": "Plane-wave PAW r²SCAN, at a cutoff of 510 eV, with no spin–orbit coupling, zero-point energy or entropy. The periodic cell has 174 sites and one guest for every 0.89 nm² of the boundary, 8.4 Å from its images. Its size is fixed, and its second boundary, whose atoms are held, is 12.4 Å away. The learned potential PET-MAD proposed forms at the boundary from 66 starts. r²SCAN relaxed 6 of those forms, mostly the likeliest to be lowest. The perfect crystal, in a cell of 96 sites, was searched likewise. The potential also started the guest on the host's sites, with that atom pushed into a hole or onto the face, and in further holes. Forms that DFT found lower from those are included. Throughout, the perfect crystal included, the guest is an added atom. It may prefer another sort of site, which isn't compared here. A guest beside a vacancy wasn't tried, and a large one may lie lower there. Relaxations ran to 0.015 eV/Å, looser than the program's default, on 4 k-points with a Gaussian smearing of 0.25 eV. Each energy is a single point on 26 k-points, at a smearing of 0.15 eV, with a search for lower electronic states, extrapolated to no smearing. In those the program solves a few k-points and interpolates to the rest, which isn't its default, and the search's trials take a coarser mesh. The other cells' meshes are about as dense. The other methods are such single points on r²SCAN's lowest structures, scaled to their own volume of CoSi2: PBEsol (480 eV, lengths × 0.9993) and RPBE (480 eV, lengths × 1.0144). Neighbours are an element's atoms up to 1.25 times as far as its nearest. A segregation energy is a form's energy less that of the guest's lowest form in the perfect crystal, so a negative one means that the boundary binds it. Whether the guest would dissolve or precipitate isn't tested.", "known_errors": "In our tests on 6 cases in conducting compounds, twice the area moved the lowest segregation energy by 0.03 eV on average (3% of the mean size, and at most 0.05 eV), and the change in the work of separation by 0.02 eV on average (2% of the mean size, and at most 0.03 eV). Harder searches on other potentials found a form over 0.05 eV lower, in the bulk or at the boundary, in 1 of 20 random cases, and on the faces in 1 of 20. The wider cells were of NiAl, RuAl and TiN, the searches were in those, ZrN and TaN, and neither had a silicide or an antisite. An added guest in a conducting compound has many forms. ", "lab_check": "Too few measurements could be compared to pass or fail our segregation energies in conducting compounds. Against the only one, a loosely measured free energy in NiAl, r²SCAN bound the guest too strongly, by 438% of the measured size.", "clean_boundary": {"method": "r²SCAN", "crystal": "fluorite", "sigma": 5, "disorientation_deg": 36.87, "energy_J_m2": 1.29, "excess_volume_A": 0.22, "work_of_separation_J_m2": 3.41, "roomiest_hole_radius_A": 2.49, "roomiest_hole_radius_in_the_bulk_A": 2.3, "repeat_in_coincidence_cells": 2, "found_by": "A search of 6,984 trials on interatomic potentials, ranked by the learned PET-MAD, varied the grains' slide, the boundary's number of atoms and its repeat, at the crystal's composition. r²SCAN relaxed the lowest candidates, and this is the lowest of those that ended soundly, or the simplest that ties with it. Another form lies within 3% of its energy."}, "in_the_perfect_crystal": [{"form": "interstitial", "r²SCAN": {"nearest_site_of_the_clean_cell_A": 1.56, "guest_to_neighbours_A": {"Co": [1.45], "Si": [1.99, 1.99, 2.0, 2.0]}, "guest_Voronoi_volume_A3": 8.6, "largest_move_of_the_host_A": 0.11, "guest_Bader_charge_e": -0.3}}], "at_the_boundary": [{"form": "interstitial, 1.4 Å from the plane", "such_places_per_nm2": 1.12, "r²SCAN": {"nearest_site_of_the_clean_cell_A": 1.58, "guest_to_neighbours_A": {"Co": [1.61, 1.78, 1.89], "Si": [1.92]}, "guest_Voronoi_volume_A3": 9.1, "largest_move_of_the_host_A": 0.13, "guest_Bader_charge_e": -0.23, "segregation_energy_eV": -0.84}}, {"form": "interstitial, 0.3 Å from the plane", "such_places_per_nm2": 1.12, "r²SCAN": {"nearest_site_of_the_clean_cell_A": 1.57, "guest_to_neighbours_A": {"Co": [1.53], "Si": [1.75, 2.17]}, "guest_Voronoi_volume_A3": 10.9, "largest_move_of_the_host_A": 0.1, "guest_Bader_charge_e": -0.41, "segregation_energy_eV": -0.62}}, {"form": "interstitial, 0.3 Å from the plane", "such_places_per_nm2": 1.12, "r²SCAN": {"nearest_site_of_the_clean_cell_A": 1.59, "guest_to_neighbours_A": {"Co": [1.53], "Si": [1.77, 2.2]}, "guest_Voronoi_volume_A3": 10.8, "largest_move_of_the_host_A": 0.1, "guest_Bader_charge_e": -0.39, "segregation_energy_eV": -0.61}}, {"form": "interstitial, 1.4 Å from the plane", "such_places_per_nm2": 1.12, "r²SCAN": {"nearest_site_of_the_clean_cell_A": 1.53, "guest_to_neighbours_A": {"Co": [1.57, 1.64], "Si": [1.99, 2.03]}, "guest_Voronoi_volume_A3": 8.9, "largest_move_of_the_host_A": 0.17, "guest_Bader_charge_e": -0.28, "segregation_energy_eV": -0.6}}, {"form": "interstitial, 1.5 Å from the plane", "such_places_per_nm2": 1.12, "r²SCAN": {"nearest_site_of_the_clean_cell_A": 1.41, "guest_to_neighbours_A": {"Co": [1.54, 1.62], "Si": [1.94, 2.04]}, "guest_Voronoi_volume_A3": 8.8, "largest_move_of_the_host_A": 0.2, "guest_Bader_charge_e": -0.29, "segregation_energy_eV": -0.54}}, {"form": "interstitial, 0.2 Å from the plane", "such_places_per_nm2": 1.12, "r²SCAN": {"nearest_site_of_the_clean_cell_A": 1.23, "guest_to_neighbours_A": {"Si": [1.53, 1.69]}, "guest_Voronoi_volume_A3": 11.1, "largest_move_of_the_host_A": 0.31, "guest_Bader_charge_e": -0.77, "segregation_energy_eV": -0.49}}], "lowest_form": {"segregation_energy_eV": {"r²SCAN": -0.84, "PBEsol": -0.76, "RPBE": -0.7}, "agreement": "The methods agree on the sign. In r²SCAN, PBEsol and RPBE the boundary binds the guest. They span 0.14 eV, or 17% of the largest."}, "cohesion": {"method": "The cell is parted at a weak cut, though not the weakest, by 13 Å of vacuum, with a dipole correction, and relaxed. The change in the work of separation is the guest's energy on the faces less that in its lowest form at the boundary (Rice and Wang's measure), so a positive one strengthens it and a negative one embrittles it. This is ideal brittle parting, with no plasticity, and it matters only as far as the guest gathers there. r²SCAN relaxed 11 of the potential's forms on the faces.", "lab_check": "Too few measurements could be compared to pass or fail our changes to cohesion in conducting compounds. r²SCAN had the right sign for 0 of 2 guests that mechanical tests find to strengthen NiAl's boundaries, or for 2 of 2 with the guest left where the cut finds it. No other compound was checked.", "doubts": ["Some of these results are doubtful; see the notes after them."], "with_the_guest_in_its_lowest_form_on_or_just_under_either_face": {"form": "added, 0.4 Å beyond the outermost plane of a face", "r²SCAN": {"guest_to_neighbours_A": {"Si": [1.49]}, "largest_move_of_the_host_A": 0.57, "guest_Bader_charge_e": -0.67, "change_in_work_function_eV": 0.05, "segregation_energy_eV": -1.77}, "change_in_work_of_separation_eV_per_guest": {"r²SCAN": -0.94, "PBEsol": -0.73, "RPBE": -0.87}, "at_this_coverage": {"r²SCAN": {"J_m2": -0.17, "percent_of_the_clean_work": -4.9}}, "agreement": "The methods agree on the sign. In r²SCAN, PBEsol and RPBE it lowers the work of this parting, which may not be the easiest. They span 0.21 eV, or 22% of the largest."}, "with_the_guest_left_where_that_cut_finds_it": {"form": "added, 0.3 Å beneath the outermost plane of a face that ends in Co and Si, though open to the vacuum", "r²SCAN": {"guest_to_neighbours_A": {"Si": [1.76], "Co": [1.81, 1.86]}, "largest_move_of_the_host_A": 0.11, "guest_Bader_charge_e": -0.47, "change_in_work_function_eV": 0.04, "segregation_energy_eV": -1.45}, "change_in_work_of_separation_eV_per_guest": {"r²SCAN": -0.61, "PBEsol": -0.54, "RPBE": -0.56}, "at_this_coverage": {"r²SCAN": {"J_m2": -0.11, "percent_of_the_clean_work": -3.2}}, "agreement": "The methods agree on the sign. In r²SCAN, PBEsol and RPBE it lowers the work of this parting, which isn't the easiest. They span 0.07 eV, or 11% of the largest."}, "notes_on_the_results": {"doubts": ["Relaxed again without the guest, the host of the lowest form on the faces ends in another form, 0.51 eV below the clean parted cell in r²SCAN. The guest's energies there count from that host. If it takes that form only once the guest has gone, they're too high by as much.", "In r²SCAN and RPBE, on the faces, the cell without the guest is magnetic, which may be an artefact.", "So its faces are metastable, and the value of a guest that disturbs them is unsure by up to about 0.6 eV."]}}, "structure": {"about": "The lowest form at the boundary, relaxed in r²SCAN, in Å, from the guest outwards. The boundary is normal to z.", "cell": [[10.631, 0.0, 0.0], [0.0, 8.405, 0.0], [0.0, 0.0, 24.816]], "atoms": "H 0.00 0.00 0.00; Co 0.27 0.28 -1.56; Co -1.11 -1.38 -0.14; Co 1.63 0.73 0.61; Si 0.34 -0.94 1.64; Si 0.41 2.46 -0.22; Si 0.67 -2.04 -1.39; Si -2.10 0.42 -1.62; Si 0.32 1.60 2.33; Si 2.53 -0.08 -1.39; Si -2.35 -0.94 1.66; Co -1.12 -1.51 -2.64; Co -0.99 -0.09 3.24; Si 2.95 -0.93 1.44; Si 0.30 -3.37 0.61; Si -2.39 2.55 -0.19; Co -3.49 0.65 0.47; Si -2.29 1.58 2.30; Si 0.38 2.54 -2.60; Co -0.99 3.30 1.36; Si -2.90 -2.08 -1.38; Si 3.03 2.37 -0.21; Co 1.67 -2.67 2.29; Co 1.86 1.03 -3.40; Si 2.96 1.54 2.30; Si -2.31 -3.37 0.62; Si 0.36 -0.60 -4.14; Si 0.34 -1.81 4.02; Si -2.41 2.73 -2.60; Co 1.61 -4.13 -1.32; Si 2.91 -3.61 0.60; Si 4.26 -1.91 -0.40; Si 0.29 -3.26 -3.42; Si -4.55 -0.24 -1.43; Si 2.91 2.89 -2.66; Co 4.35 1.33 -1.82; Si 0.35 0.74 4.87; Co 1.66 2.41 3.99; Si -2.41 -0.64 -4.28; Si -2.32 -1.82 4.02; Co 4.25 -1.23 -2.48; Co -3.67 -2.66 2.31; Co -3.76 1.02 -3.33; Si 0.32 4.08 3.15; Si -4.93 -0.94 1.41; Si -2.34 -3.25 -3.43; Si 3.01 -1.80 3.97; Si 3.00 -0.68 -4.33; Co 4.34 -0.14 3.06; Si 2.97 -3.06 -3.20; Si 0.39 1.82 -5.07; Si -2.33 0.73 4.88; Co -1.00 3.44 -4.15; Si -4.97 2.34 -0.22; Co 4.34 3.19 1.44; Si -4.91 1.52 2.25; Si -2.30 4.08 3.15; Si 3.00 0.70 4.77; Co -3.69 -4.18 -1.28; Co 1.65 -2.38 -5.01; Co -3.63 2.39 3.96; Si -2.38 1.82 -5.07; Co -1.00 0.17 -5.85; Si 3.01 4.06 3.14; Co 1.68 -0.96 5.67; Co -0.99 -3.50 4.85; Si -4.92 -3.59 0.61; Si 3.04 1.91 -5.11; Si -4.93 2.89 -2.66; Si 0.35 3.24 5.71; Si -5.01 -0.66 -4.27; Si -4.98 -1.81 3.98; Co -3.71 -2.40 -5.02; Si -5.03 -3.04 -3.20; Co -3.66 -0.98 5.67; Co -1.00 1.55 6.58; Si 0.33 -1.52 -6.72; Si -4.97 0.70 4.78; Si -2.32 3.23 5.70; Si 0.33 -2.63 6.53; Co 4.32 3.69 -4.21; Si 0.31 -4.05 -5.88; Si -4.98 4.05 3.14; Si 3.00 3.24 5.66; Si -2.34 -1.53 -6.71; Co 4.33 -3.49 4.81; Si 0.39 -0.10 7.36; Co 4.33 0.19 -5.96; Si -5.01 1.89 -5.10; Si -2.30 -2.63 6.54; Co 1.66 2.70 -6.75; Si -2.32 -4.05 -5.90; Si 2.97 -1.51 -6.75; Si 3.00 -2.65 6.46; Si 0.33 0.99 -7.55; Si -2.39 -0.10 7.35; Si 2.97 -4.01 -5.93; Co 4.31 1.53 6.45; Si 3.03 -0.17 7.33; Si -2.34 0.98 -7.56; Co -3.66 2.69 -6.75; Si -4.96 3.23 5.66; Si 2.98 1.01 -7.62; Co -1.01 -3.19 -7.57; Si 0.43 2.36 8.14; Co -0.99 -1.72 8.27; Si -4.99 -1.52 -6.76; Si -4.95 -2.68 6.49; Co 1.64 -0.68 -8.45; Co 1.72 4.12 7.40; Si -4.99 -4.04 -5.95; Si -5.03 -0.19 7.31; Si -2.35 2.31 8.30; Si 3.03 2.38 8.15; Si 0.33 3.53 -8.40; Si -4.98 1.02 -7.64; Co -3.64 -0.70 -8.43; Co -3.64 4.09 7.41; Co 1.77 0.71 9.09; Co 4.32 -3.20 -7.60; Si -2.33 3.52 -8.43; Co -1.00 1.81 -9.21; Co 4.32 -1.98 8.20; Si 0.31 -2.37 -9.27; Si 2.99 3.53 -8.42; Si 0.35 -3.43 8.99; Si -4.99 2.40 8.08; Co -3.85 0.69 9.01; Si -2.31 -2.36 -9.28; Si 0.42 -0.99 9.82; Si -2.28 -3.43 9.02; Si 3.00 -2.34 -9.26; Si 0.30 0.14 -10.12; Si -2.37 -0.81 9.83; Si 2.95 -1.16 9.74; Co -0.86 3.22 9.78; Si -2.32 0.13 -10.10; Si 3.04 -3.64 9.22; Si -4.99 3.52 -8.45; Co 4.29 1.85 -9.33; Si 2.93 0.19 -10.15; Si -4.99 -2.36 -9.28; Si 0.07 1.30 10.86; Si -4.91 -1.17 9.75; Co 1.69 -4.02 -10.10; Si -4.95 -3.63 9.21; Si 0.37 2.66 -10.76; Co -0.99 -1.57 -11.05; Co -2.27 1.45 10.88; Co 4.40 2.95 9.94; Si -4.97 0.17 -10.11; Si 2.56 1.96 10.98; Si -2.33 2.63 -10.89; Co 4.30 0.39 10.61; Co -3.65 -4.03 -10.14; Co 1.71 -2.50 11.12; Si 2.95 2.66 -10.99; Si 0.94 3.81 11.03; Co 4.30 -1.49 -10.96; Co -3.58 -2.56 11.08; Si -2.65 3.73 11.06; Si -4.51 1.81 11.03; Co 1.52 1.06 -11.93; Si 0.33 -3.31 -11.79; Si 0.41 -0.84 12.22; Si -4.95 2.65 -10.95; Co -3.68 0.98 -11.80; Si -2.37 -0.65 12.20; Si -2.27 -3.30 -11.80; Si 2.93 -3.11 -11.80; Si 2.99 -0.64 12.19; Co -0.84 3.16 12.27; Si -4.89 -3.09 -11.81; Si -5.01 -0.67 12.20; Si 4.38 3.62 12.01"}, "run_times": ["relaxations with the learned potential PET-MAD, which propose the guest's sites, 4 runs (96 to 174 atoms): 178 to 454 s each on 16 vCPUs (AMD EPYC, Intel Xeon).", "r²SCAN relaxation, 10 runs (96 to 175 atoms): 70 to 532 s each on 8 vCPUs (AMD EPYC, Intel Xeon).", "r²SCAN single point, with a search for lower electronic states, in the DFT code, 2 runs (96 to 97 atoms): 477 to 479 s each on 8 vCPUs (AMD EPYC).", "PBEsol stresses of the perfect crystal, for its lattice, in the DFT code (3 atoms): 6 s on 16 vCPUs (AMD EPYC).", "PBEsol single point, with a search for lower electronic states, in the DFT code, 2 runs (96 to 97 atoms): 230 to 275 s each on 8 vCPUs (AMD EPYC).", "RPBE stresses of the perfect crystal, for its lattice, in the DFT code (3 atoms): 6 s on 16 vCPUs (AMD EPYC).", "RPBE single point, with a search for lower electronic states, in the DFT code, 2 runs (96 to 97 atoms): 225 to 246 s each on 8 vCPUs (AMD EPYC).", "r²SCAN single point, with a search for lower electronic states, in the DFT code, 9 runs (174 to 175 atoms): 39 to 163 s each on one H200.", "PBEsol single point, with a search for lower electronic states, in the DFT code, 4 runs (174 to 175 atoms): 25 to 54 s each on one H200.", "RPBE single point, with a search for lower electronic states, in the DFT code, 4 runs (174 to 175 atoms): 21 to 59 s each on one H200.", "r²SCAN relaxation, 10 runs (174 to 175 atoms): 26 to 67 s each on one H200.", "r²SCAN relaxation, 4 runs (174 to 175 atoms): 27 to 47 s each on one H100.", "r²SCAN single point, with a search for lower electronic states, in the DFT code, 2 runs (174 to 175 atoms): 160 to 210 s each on one H100.", "PBEsol single point, with a search for lower electronic states, in the DFT code, 2 runs (174 to 175 atoms): 51 s each on one H100.", "RPBE single point, with a search for lower electronic states, in the DFT code, 2 runs (174 to 175 atoms): 57 s each on one H100."]}